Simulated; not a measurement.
{"formula": "LiMg4Os2H13", "space_group": "P6_3/mmc", "property": "point defect", "of": {"defect": "Mg on Li's site"}, "method": {"name": "HSE06 supercell at one k-point, with the atoms held where r²SCAN left them after a search in PBEsol, and corrected for its size", "program": "VASP 6.6.1, with our DFT code for the band gap and the permittivities, and pydefect 0.10.1 for the correction"}, "notes": ["Charges from +1 to −1 were calculated, in a supercell of 160 atoms whose images lie 9.4 Å apart. There, at one mean-value k-point, away from Γ, VASP relaxed eleven defect structures with PBEsol, and then, with r²SCAN, the best at each charge that the defect held. A relaxation stops, often at its first step in the second functional, once it is predicted to gain under 4 meV more in the first or 8 meV in the second, and that gain is counted. One that runs out of steps may have up to 50 meV left. The size correction (after Kumagai and Oba) uses a static permittivity of 8.5 to 18.9 by axis.", "Only the nearest neighbours are listed, so longer bonds may be left out.", "In such a compound of Os, HSE06's gap may be too wide as well as too narrow, and the levels' depths err with it.", "The remaining notes are on the crystal's structure and ground state.", "The gap in r²SCAN is typically 20 to 30% too narrow, by our tests.", "With spin–orbit coupling a gap in r²SCAN is usually too narrow, so it needn't be nearer the real one than the gap without."], "caution": "Some of these results are doubtful; see the notes after them.", "structure": {"cell": {"a": 4.696, "c": 18.359}, "sites": [["Li", "2c", "1/3", "2/3", 0.25], ["Mg", "4e", 0, 0, 0.1493], ["Mg", "4f", "1/3", "2/3", 0.5525], ["Os", "4f", "1/3", "2/3", 0.1046], ["H", "2b", 0, 0, 0.25], ["H", "12k", 0.1648, 0.3296, 0.0514], ["H", "12k", 0.4992, 0.9984, 0.1604]], "relaxed_in": "r²SCAN", "starting_structure": "a calculated one from the Materials Project"}, "values": {"host_band_gap_eV": 4.59, "stable_charges": [1, 0], "further_charges_may_be_stable": true, "transition_levels": [{"charges": "+1/0", "above_valence_band_eV": 4.19, "below_conduction_band_eV": 0.4}]}, "ground_state": {"method": "r²SCAN", "program": "our DFT code", "energy_above_hull_meV_per_atom": 0, "magnetic_order": "none"}, "notes_on_the_results": {"notes": ["VASP then ran HSE06 on three of the defect's structures and on the perfect cell, with the atoms held. Those are the states that were stable in r²SCAN or might become so, and the hybrid hasn't tested any other charge. The valence-band top is the perfect cell's highest level, moved by r²SCAN's step from its k-point to the true top, and the gap of 4.6 eV is HSE06's by our DFT code. These values leave out spin–orbit coupling, which narrows the ground state's gap by 0.13 eV.", "A charge of −1 isn't counted, since its last carriers may belong to the host, and stay near the defect only in so small a cell. But it may be a real state of the defect.", "As the Fermi level rises through the gap, the defect's charge seems to go from +1 to 0, then −1. (+1/0) lies 4.19 eV above the valence-band top and 0.40 eV below the conduction-band bottom. (0/−1) isn't settled, and came out 4.21 eV above the valence-band top and 0.38 eV below the conduction-band bottom.", "Counting from the valence-band top, the study from r²SCAN's energies, in the same gap, has (+1/0) at 4.20 eV.", "At a charge of +1, it has 8 H at 2.15 to 2.31 Å, where Li had 6 H at 2.13 Å. At a charge of 0, with one unpaired electron and 68% of the atoms' spin on six Os and one Mg, it has 8 H at 2.02 to 2.34 Å, where Li had 6 H at 2.13 Å, and lies 0.6 Å off the site. At a charge of −1, it has 4 H at 1.96 to 2.08 Å, where Li had 6 H at 2.13 Å (of which 4 H are now 2.46 Å away), and lies 1.0 Å off the site.", "This method has missed carriers that trap themselves on low-spin Co in its oxides, so it may miss one on Os here, and a level near a band edge may in truth be deeper. At a charge of −1 the extra electrons spread widely from each of the search's usual starting structures that settled in PBEsol, whose conduction band lies too low. So three distorted starting structures were relaxed again at a k-point where that band lies 0.22 eV higher. None gave a settled structure with those electrons localised in the gap. A DX centre isn't ruled out."], "on_the_method": {"known_error": "This sort of defect wasn't checked systematically, but donors' levels deeper than 0.1 eV were 0.3 eV from measured ones on average, and anion vacancies' 0.5 eV."}}, "run_times": {"this_property": ["Our DFT code, HSE06 single point with band energies (40 atoms, 16 k-points, bands at 1 k-point): 35 s on 16 vCPUs (AMD EPYC).", "Our DFT code, r²SCAN single point with band energies (40 atoms, 72 k-points, bands at 4 k-points): 14 s on 4 vCPUs (AMD EPYC).", "Our DFT code, r²SCAN DFPT Γ-point phonons, permittivity and Born charges with their ground state (40 atoms, 50 k-points, further k-points of its own for the field's response): 68 s on 16 vCPUs (AMD EPYC).", "pydefect, finite-size charge corrections, 12 runs: 2 to 3 s each on 4 vCPUs (AMD EPYC), summing to 31 s.", "Its runs, timed or not, include those on the perfect crystal, and the semilocal search for the defect's structures."]}}